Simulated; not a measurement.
{"formula": "C17H14AgClN2O5", "space_group": "P2_1/m", "property": "refractive index and optical absorption", "method": {"name": "r²SCAN+rVV10 by independent particles, moved to HSE06's gap, without excitons, local fields, phonons or spin–orbit coupling", "program": "dft", "known_error": "In our tests on 54 crystals with direct gaps over 1.2 eV, it missed the refractive index measured below the gap by 3% on average, while Abbe numbers were about a quarter too high, and absorption near the edge was often only half the measured."}, "notes": ["Local fields would lower the index and the absorption most for light polarised perpendicular to its chains.", "The onsets share the error of HSE06's gap. In our tests on 80 compounds of Cu or Ag, HSE06 missed the measured gap by 0.35 eV on average, and was usually too narrow.", "Coordinates of k are in the reciprocal axes of the conventional cell.", "The remaining notes are on the crystal's structure and ground state.", "r²SCAN+rVV10 puts Cu's and Ag's filled d levels too high, so such a compound's gap is typically 0.6 to 1.1 eV too narrow, and can close."], "values": {"refractive_index_at_long_wavelengths": 1.89, "electronic_permittivity": 3.56, "refractive_index_at_589_nm": 2.0, "refractive_index_at_589_nm_by_polarisation": {"at 50° from a": 1.58, "along b": 1.75, "at 38° from c": 2.54}, "birefringence_at_long_wavelengths": 0.742, "birefringence_at_589_nm": 0.957, "abbe_number": null, "onset_of_direct_absorption_at_1_per_μm_eV": 2.76, "onset_above_band_gap_eV": 0.1, "onset_of_direct_absorption_at_10_per_μm_eV": 3.5, "direct_absorption_at_589_nm_per_μm": 0, "efficiency_of_an_ideal_solar_cell_0.5_μm_thick_by_direct_absorption_percent": 7.4}, "structure": {"cell": {"a": 5.227, "b": 15.278, "c": 10.776, "beta": 101.7}, "sites": [["Ag", "2a", 0, 0, 0], ["C", "2e", 0.0096, 0.25, 0.6566], ["C", "2e", 0.8206, 0.25, 0.5313], ["C", "2e", 0.926, 0.25, 0.4117], ["C", "4f", 0.0788, 0.0014, 0.458], ["C", "4f", 0.2224, 0.0043, 0.382], ["C", "4f", 0.3465, 0.0709, 0.8282], ["C", "4f", 0.3801, 0.5795, 0.8455], ["C", "4f", 0.3874, 0.0048, 0.2939], ["C", "4f", 0.4513, 0.0828, 0.2382], ["C", "4f", 0.4917, 0.5736, 0.2583], ["O", "2e", 0.0155, 0.25, 0.1428], ["O", "2e", 0.309, 0.25, 0.0014], ["O", "2e", 0.5854, 0.25, 0.528], ["O", "4f", 0.0917, 0.6726, 0.0516], ["N", "4f", 0.2783, 0.5041, 0.8779], ["H", "2e", 0.1383, 0.25, 0.4287], ["H", "2e", 0.2129, 0.25, 0.6471], ["H", "4f", 0.0301, 0.6931, 0.289], ["H", "4f", 0.1497, 0.6928, 0.6448], ["H", "4f", 0.2691, 0.1304, 0.8603], ["H", "4f", 0.3251, 0.6385, 0.8889], ["H", "4f", 0.371, 0.1449, 0.2602], ["H", "4f", 0.4473, 0.6356, 0.2979], ["Cl", "2e", 0.0364, 0.25, 0.0109]], "relaxed_in": "r²SCAN+rVV10", "starting_structure": "a measured one from the Crystallography Open Database"}, "ground_state": {"method": "r²SCAN+rVV10", "program": "dft", "energy_above_hull_meV_per_atom": 538, "magnetic_order": "none"}, "notes_on_the_results": {"notes": ["Every transition is moved up by 1.07 eV, which makes the least direct gap 2.66 eV, as in HSE06. That is also its band gap.", "The transition across r²SCAN+rVV10's least direct gap, at the zone-boundary point k = (0.5, 0, 0), is weak: its Kane energy 2|p|²/m is 0.12 eV, as a mean over polarisations. That is summed over the 2 transitions within about 0.03 eV of the lowest. The first transition at that point whose mean Kane energy is 1 eV or more lies 0.85 eV higher.", "Some polarisation reaches 1 per μm at 2.68 eV, and each has done so by 4.16 eV. But they don't all reach it at once until 4.35 eV.", "Up to 10 eV, the mean ε₂, smoothed by 0.1 eV, has peaks of 6.7 at 3.8 eV, 0.80 at 4.6 eV, 4.9 at 5.9 eV and 1.8 at 8.2 eV.", "The mean index rises by 0.1266 from 656 to 486 nm, for an Abbe number of 7.9, which doesn't count, since the crystal absorbs at or near those wavelengths.", "Sunlight (AM1.5G) offers 4.4 mA/cm² above the band gap of 2.66 eV, of which a film 500 nm thick on a mirror, with no reflection at its front, absorbs 3.4. With only the radiative loss of a perfect absorber with that gap, a film's efficiency would be 7.4%.", "The remaining notes are on the crystal's structure and ground state.", "Its volume ends 6% smaller than in the measured structure from which it began. The calculation leaves out thermal and zero-point expansion."]}, "run_times": {"this_property": ["HSE06 single point with band energies (80 atoms, 12 k-points, bands at 6 k-points): 48 s on 32 vCPUs (AMD EPYC).", "r²SCAN+rVV10 single point with independent-particle optics (80 atoms, 24 k-points, 12-point k-mesh for the optics, 347 bands, k·p interpolation between the k-points): 79 s on 16 vCPUs (AMD EPYC).", "r²SCAN+rVV10 single point with independent-particle optics (80 atoms, 24 k-points, 1 k-point for the optics, 105 empty bands): 51 s on 16 vCPUs (AMD EPYC).", "Together these used 60 vCPU-minutes."]}}